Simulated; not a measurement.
{"formula": "La3Mg2Al", "space_group": "P-3m1", "property": "plasma frequency and Fermi velocity", "method": {"name": "r²SCAN", "program": "The DFT code and BoltzTraP2 26.3.1", "known_error": "In our tests on 28 metals, its plasma frequencies missed the measured ones by 13% in the median and were mostly too high, most of all in the magnets Fe and FeSn, at 1.7 and 2.6 times the measured."}, "notes": ["BoltzTraP2 interpolated the bands from 131 irreducible k-points. The sums over the Fermi surface are at 300 K, without spin–orbit coupling. The plasma frequency is Drude's, unscreened. All electrons are taken to have one mean free path λ, which isn't calculated. Correlations that make electrons heavier are left out."], "values": {"plasma_frequency_eV": 3.0, "rms_fermi_velocity_1e5_m_per_s": 3.27, "resistivity_times_mean_free_path_1e-16_ohm_m2": 19.2, "lowest_plasma_frequency_eV": 2.95, "highest_plasma_frequency_eV": 3.03, "resistivity_times_mean_free_path_along_best_axis_1e-16_ohm_m2": 18.7, "resistivity_times_mean_free_path_along_worst_axis_1e-16_ohm_m2": 20.2}, "structure": {"cell": {"a": 5.533, "c": 6.777}, "sites": [["La", "1a", 0, 0, 0], ["La", "2d", "1/3", "2/3", 0.345], ["Mg", "2d", "1/3", "2/3", 0.8468], ["Al", "1b", 0, 0, 0.5]], "relaxed_in": "r²SCAN", "starting_structure": "a calculated one from the Alexandria database"}, "ground_state": {"method": "r²SCAN", "program": "dft", "energy_above_hull_meV_per_atom": 25, "magnetic_order": "none"}, "notes_on_the_results": {"notes": ["The plasma frequency is 3.03 eV in the ab plane and 2.95 along c, with a root mean square of 3.00. On their own k-mesh, these sums have 0.96 states per eV and atom at the Fermi level.", "The resistivity times λ is 18.7 × 10⁻¹⁶ Ω m² in the ab plane and 20.2 along c, with a harmonic mean of 19.2."]}, "run_times": {"this_property": ["r²SCAN single point with band energies, 2 runs (6 atoms, 288 k-points): 10 s (bands at 60 k-points) and 15 s (bands at 131 k-points) on 4 vCPUs (AMD EPYC).", "r²SCAN single point with band energies (6 atoms, 288 k-points, bands at 320 k-points): 12 s on 16 vCPUs (AMD EPYC).", "BoltzTraP2, band interpolation and Boltzmann transport, 2 runs (6 atoms, 5 bands): 3 s (60 irreducible k-points) and 3 s (131 irreducible k-points) on 4 vCPUs (AMD EPYC).", "Together these used 5.3 vCPU-minutes."]}}